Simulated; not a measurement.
{"formula": "SmCrO3", "space_group": "Pnma", "property": "relaxed structure and ground state", "method": {"name": "B3LYP", "program": "our DFT code", "in_general": "The crystal is relaxed with density functional theory in our DFT code, a plane-wave PAW code, using B3LYP, a hybrid functional that was fitted to molecules, with a fifth of exact exchange, with spin. DFT starts from a learned potential's guess (PET-MAD or PET-OMat) where that lies near the starting structure, and from the starting structure too where the guess goes far. A few collinear magnetic orders are tried wherever a moment survives, and the relaxation keeps the starting symmetry unless such an order lowers it. All this is at 0 K, for perfectly ordered crystals, without zero-point energy, spin–orbit coupling, a Hubbard U or long-range dispersion forces. Here r²SCAN relaxes each crystal first and searches its magnetic orders. B3LYP then relaxes it again on a coarser k-mesh, and its energy is corrected to the usual mesh by the change that r²SCAN shows between the two. In HSE06, where we tested it, that leaves an error of about 2 meV per atom in an insulator, and up to 20 in a metal. Where both functionals give a crystal no moments and a gap of over 0.15 eV, and r²SCAN shows that the coarser mesh displaces its structure, that is corrected in the same way.", "caveats": ["Sm's empty 4f level may really lie below the conduction band, and narrow the gap.", "Holding 4f in the core can leave false steps in formation energy against La and Lu, which keep it in the valence. We haven't measured them in B3LYP. A frozen 4f shell overstates the lanthanides' contraction. In our r²SCAN tests against measured cells, insulators' volumes were typically 2% too large with Pr or Nd and 1 to 2% too small with Dy to Tm, against 0.5% too large with Y, La or Lu.", "Our PAW files hold the 4f electrons of Sm in the core, as those of a trivalent ion, so its 4f moments and levels are left out unless a method treats that shell by name."]}, "notes": ["Sm is calculated as trivalent, with its 4f electrons held in the core, so their moment and levels are left out. Its PAW file is pslibrary's, regenerated by Quantum ESPRESSO 7.5's atomic code with an added f projector that was set by agreement with VASP."], "values": {"volume_Å3_per_atom": 11.59, "density_g_per_cm3": 7.17, "formation_energy_eV_per_atom": -3.176, "band_gap_eV": 4.46, "least_direct_gap_eV": 4.54, "magnetic_order_without_4f_moments": "antiferromagnetic", "net_spin_moment_without_4f_moments_μB_per_formula_unit": 0.0, "largest_atomic_spin_moment_without_4f_moments_μB": 2.41}, "structure": {"cell": {"a": 5.588, "b": 7.701, "c": 5.388}, "sites": [["Sm", "4c", 0.0577, 0.25, 0.4861], ["Cr", "4a", 0, 0, 0], ["O", "4c", 0.4724, 0.25, 0.5922], ["O", "8d", 0.2045, 0.5484, 0.7022]], "relaxed_in": "B3LYP", "starting_structure": "a calculated one from the Materials Project", "before_relaxation": {"space_group": "Pnma", "cell": {"a": 5.547, "b": 7.654, "c": 5.352}, "sites": [["Sm", "4c", 0.058, 0.25, 0.4856], ["Cr", "4a", 0, 0, 0], ["O", "4c", 0.474, 0.25, 0.5926], ["O", "8d", 0.2038, 0.5486, 0.7014]]}}, "notes_on_the_results": {"notes": ["Relaxed SmCrO₃: space group Pnma, 20 atoms in the primitive cell, 11.59 Å³ per atom, 7.17 g/cm³", "Neighbours: Sm has 8 O at 2.32 to 2.70 Å [1 more O at 3.15 Å]. Cr has 6 O (2 at 1.99, 2 at 2.00 and 2 at 2.01 Å) [CrO₆ octahedron]. O1 has 2 Cr at 1.99 Å (150° apart) and 2 Sm at 2.32 and 2.39 Å. O2 has 2 Cr at 2.00 and 2.01 Å (150° apart) and 3 Sm (1 at 2.36, 1 at 2.55 and 1 at 2.70 Å). The shortest Sm–Cr distance is 3.13 Å, Sm–Sm 3.78 Å and Cr–Cr 3.85 Å.", "Formation energy: −3.176 eV per atom, from rhombohedral Sm (space group R-3m), antiferromagnetic bcc Cr (space group Im-3m) and O₂ molecules.", "Holding 4f in the core can leave false steps in formation energy against La and Lu, which keep it in the valence. We haven't measured them in B3LYP. A frozen 4f shell overstates the lanthanides' contraction. In our r²SCAN tests against measured cells, insulators' volumes were typically 2% too large with Pr or Nd and 1 to 2% too small with Dy to Tm, against 0.5% too large with Y, La or Lu. Sm's empty 4f level may really lie below the conduction band, and narrow the gap.", "Magnetism: antiferromagnetic, with no net moment. Spins are opposed in all of the Cr–Cr pairs at 3.85 Å and in all at 3.88 Å. The spins form alternating (110) layers, 2.3 Å apart. The pairs that O bridges at over 140° are Cr–O–Cr at 3.85 Å (150°) and 3.88 Å (150°), all opposed. The moments within atomic spheres, whose radii are about 0.4 of each atom's shortest bond and so grow with it, are Cr ±2.41 μB. Sm's 4f moment is left out, since its 4f electrons are held in the core. r²SCAN searched the magnetic orders from 18 collinear starts, and its best with opposed spins was then relaxed in B3LYP, as were parallel spins. In B3LYP it lies 36 meV per Cr below them. In r²SCAN itself, the best order with opposed spins lies 48 meV per Cr below parallel spins.", "r²SCAN had relaxed the crystal to 11.28 Å³ per atom.", "Band gap (B3LYP): 4.46 eV, indirect, from the zone-boundary point k = (0.5, 0, 0.5) to Γ. The least direct gap is 4.54 eV, at the zone-boundary point k = (0.5, 0, 0.5). On this structure r²SCAN's gap is 2.48 eV, and its least direct gap is 2.53 eV. Here k is in the reciprocal axes of the conventional cell."]}, "run_times": {"this_calculation": ["The learned potential PET-OMat, first guess at the structure, which DFT may not use (20 atoms): 10 s on 4 vCPUs (AMD EPYC).", "Our DFT code, r²SCAN single point, 19 runs: from 8 s (20 atoms, 36 k-points, light settings) to 46 s (40 atoms, 18 k-points, spin-polarised, light settings) on 4 vCPUs, summing to 7.4 min.", "Our DFT code, r²SCAN single point, 9 runs (spin-polarised): from 11 s (20 atoms, 180 k-points) to 26 s (20 atoms, 36 k-points, light settings) on 16 vCPUs, summing to 2.5 min.", "Our DFT code, r²SCAN relaxation, 2 runs (20 atoms, 36 k-points, spin-polarised, 5 steps): 11 to 14 s each on 16 vCPUs (AMD EPYC).", "Our DFT code, B3LYP single point, 4 runs (20 atoms, 24 k-points, spin-polarised): 1.7 to 2.6 min each on 16 vCPUs, summing to 8.7 min.", "Our DFT code, PBEsol+U single point, 2 runs (20 atoms, 18 k-points, spin-polarised): 17 to 18 s each on 4 vCPUs (Intel Xeon).", "Our DFT code, B3LYP relaxation, 2 runs (20 atoms, 24 k-points, spin-polarised, 6 steps): 10 min each on 16 vCPUs.", "Our DFT code, r²SCAN single point with band energies, 2 runs (20 atoms, 180 k-points, spin-polarised): 27 s (bands at 51 k-points) and 41 s (bands at 100 k-points) on 16 vCPUs (Intel Xeon).", "Our DFT code, B3LYP single point with band energies (20 atoms, 32 k-points, bands at 2 k-points, spin-polarised): 2.9 min on 16 vCPUs (Intel Xeon).", "Together these used 10 vCPU-hours."]}}